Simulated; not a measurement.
{"formula": "Ca2Pt4CuP3", "space_group": "P-4m2", "property": "relaxed structure and formation energy", "method": {"name": "r²SCAN", "program": "our DFT code", "known_error": "On compounds other than oxides and halides in our tests, it missed measured formation enthalpies by 0.06 eV per atom and volumes by 1.6% on average. Its competing phases and elements may have used any of our builds. Put on one zero, their energies agreed within 0.13 meV per atom in nine of ten, but about one magnetic run in fifty ended in another state."}, "notes": ["A learned potential took the relaxation's first steps, and DFT finished it. No distortion of lower symmetry was looked for, except any that an order of spins or orbitals brings, so the crystal may be unstable against one.", "The values with spin–orbit coupling rest on a further run, with no atom moved. All the others leave it out. In our tests on six compounds, our DFT code and VASP differed by 0.01 eV per atom on average in the coupling's effect on the formation energy.", "The hull is built from a list of measured and predicted phases of these elements, in the same method. Most of those were relaxed by a learned potential and then loosely by DFT, which in a few left the potential's cell as it was.", "In our tests the cohesive energies of 22 transition metals missed by 0.4 eV per atom on average, and a compound carries its elements' errors in proportion.", "The states at the Fermi level are averaged over about 0.1 eV.", "A label such as Pt1 counts that element's sites, in the structure's order.", "Our list of phases has no other structure of this formula, so none was compared."], "values": {"formation_energy_eV_per_atom": -0.856, "energy_above_hull_meV_per_atom": 119, "cohesive_energy_eV_per_atom": 4.95, "band_gap_eV": 0.0, "states_at_fermi_level_per_eV_per_atom": 0.41, "unenhanced_sommerfeld_coefficient_mJ_per_K2_per_mol_of_atoms": 0.96, "density_g_per_cm3": 9.88, "volume_Å3_per_atom": 17.09, "magnetic_order": "none", "formation_energy_with_spin_orbit_eV_per_atom": -0.838, "band_gap_with_spin_orbit_eV": 0.0, "states_at_fermi_level_with_spin_orbit_per_eV_per_atom": 0.41, "dimensions_of_bonding": 3, "is_polar": false, "nearest_neighbours_Å": {"Pt–P": 2.29, "Pt–Cu": 2.45, "Ca–Cu": 3.15}, "neighbours": {"Ca": "2 Cu at 3.15 Å, 6 P (2 at 3.15 and 4 at 3.21 Å) and 8 Pt (4 at 3.18 and 4 at 3.24 Å) [CaP₆ trigonal prism; 1 more P at 3.72 Å]", "Pt1 and Pt2": "4 P at 2.46 Å, 4 Pt at 2.98 Å and 4 Ca at 3.24 Å [PtP₄ tetrahedron, angles 105 to 118°]", "Pt3": "3 P (1 at 2.29 and 2 at 2.45 Å), 2 Cu at 2.45 Å and 4 Ca at 3.18 Å", "Cu": "4 Pt at 2.45 Å, 4 P at 2.98 Å and 4 Ca at 3.15 Å", "P1": "4 Pt at 2.45 Å, 4 Cu at 2.98 Å and 4 Ca at 3.15 Å [distorted PPt₄Cu₄Ca₄ cuboctahedron]", "P2": "5 Pt (1 at 2.29 and 4 at 2.46 Å) and 4 Ca at 3.21 Å"}, "lowest_mixture_of_other_formulas": [{"formula": "CaPtP", "space_group": "Pmc2_1", "share_of_atoms": 0.38, "formation_energy_eV_per_atom": -1.29, "structure_is_from": "the Materials Project"}, {"formula": "CaPt3P", "space_group": "P4/nmm", "share_of_atoms": 0.267, "formation_energy_eV_per_atom": -0.967, "structure_is_by_analogy": true}, {"formula": "CaPt4P6", "space_group": "C2/c", "share_of_atoms": 0.22, "formation_energy_eV_per_atom": -0.937, "structure_is_by_analogy": true}, {"formula": "PtCu3", "space_group": "Pm-3m", "share_of_atoms": 0.133, "formation_energy_eV_per_atom": -0.158, "structure_is_from": "the Materials Project"}], "energy_above_that_mixture_meV_per_atom": 119}, "structure": {"cell": {"a": 4.22, "c": 9.594}, "sites": [["Ca", "2g", 0, 0.5, 0.2559], ["Pt", "1a", 0, 0, 0], ["Pt", "1b", 0.5, 0.5, 0], ["Pt", "2g", 0, 0.5, 0.6292], ["Cu", "1c", 0.5, 0.5, 0.5], ["P", "1d", 0, 0, 0.5], ["P", "2g", 0, 0.5, 0.8684]], "relaxed_in": "r²SCAN", "before_relaxation": {"source": "a calculated one from the Alexandria database", "space_group": "P-4m2", "cell": {"a": 4.264, "c": 9.634}, "sites": [["Ca", "2g", 0, 0.5, 0.2565], ["Pt", "1a", 0, 0, 0], ["Pt", "1b", 0.5, 0.5, 0], ["Pt", "2g", 0, 0.5, 0.6298], ["Cu", "1c", 0.5, 0.5, 0.5], ["P", "1d", 0, 0, 0.5], ["P", "2g", 0, 0.5, 0.8696]]}}, "notes_on_the_results": {"notes": ["Through its 6 P, Ca shares faces with 2 Ca, edges with 2 Ca, 9 Pt and 2 Cu, and corners with 8 Ca (Ca–P–Ca 123 to 136°), 10 Pt and 4 Cu. Through their 4 P, Pt1 and Pt2 each share edges with 4 Ca and 4 Pt, and corners with 8 Ca and 8 Pt (Pt–P–Pt 118 to 121°). Through its 3 P, Pt3 shares edges with 5 Ca and 2 Cu, and corners with 2 Ca, 10 Pt (Pt–P–Pt 105 to 121°) and 4 Cu. Through its 4 P, Cu shares edges with 4 Ca, 4 Pt and 4 Cu, and corners with 8 Ca, 8 Pt and 4 Cu (Cu–P–Cu 180°).", "The formation energy is relative to fcc Ca, fcc Pt, fcc Cu and black P (measured enthalpies usually start from red P or else from white P, which lies higher).", "No lower state came from starting with parallel or opposed spins."]}, "run_times": {"relaxation_and_ground_state": ["The learned potential PET-MAD, first guess at the structure, which DFT may not use (10 atoms): 20 s on 4 vCPUs (AMD EPYC).", "Our DFT code, r²SCAN single point, 10 runs: from 15 s (10 atoms, 196 k-points, light settings) to 63 s (20 atoms, 98 k-points, spin-polarised, light settings) on 4 vCPUs (Intel Xeon), summing to 4.5 min.", "Our DFT code, r²SCAN single point, 2 runs (20 atoms, spin-polarised, light settings): 36 s (108 k-points) and 46 s (128 k-points) on 16 vCPUs (Intel Xeon).", "Our DFT code, r²SCAN relaxation (10 atoms, 256 k-points, 5 steps): 13 s on 16 vCPUs (Intel Xeon).", "Our DFT code, r²SCAN single point with band energies (10 atoms, 256 k-points, bands at 144 k-points): 23 s on 16 vCPUs (Intel Xeon).", "Our DFT code, r²SCAN single point with density of states (10 atoms, 147 k-points, 1,176-point k-mesh for the density of states): 27 s on 4 vCPUs (Intel Xeon).", "Our DFT code, r²SCAN+SOC single point with density of states (10 atoms, 147 k-points, 1,176-point k-mesh for the density of states): 50 s on 16 vCPUs (Intel Xeon).", "Together these used 66 vCPU-minutes."]}}